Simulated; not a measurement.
{"material": "amorphous Sn₇₁W₁₆Mg₁₃ oxide", "nominal_atomic_percent": {"Mg": 4.29, "O": 67.0, "Sn": 23.43, "W": 5.28}, "how_its_cells_were_made": "The learned potential PET-MAD-S 1.6 cooled 6 melts of about 99 atoms (starting temperature 3200 to 3600 K) at 69 to 79 K/ps, with its pressure corrected to DFT's, to 45% of their starting temperature, and then to 300 K in a few ps. VASP, in r²SCAN+rVV10 without spin, then relaxed each glass's atoms and volume at 0 K. Springs kept the hot anions from pairing. So fast a quench leaves more disorder than a real glass has, and the composition may really crystallise or unmix.", "cell": "Number 6 of 6. One cell's values scatter about the glass's.", "atoms_in_the_cell": {"Mg": 5, "O": 66, "Sn": 23, "W": 5}, "structure": {"method": "A learned potential's quench, last relaxed in r²SCAN+rVV10 by our DFT code.", "cubic_cell_side_angstrom": 10.94, "positions_angstrom": {"Mg": [[9.64, 0.01, 8.39], [10.63, 9.0, 0.43], [5.88, 8.11, 1.12], [3.4, 2.92, 4.88], [7.95, 5.98, 7.28]], "O": [[4.11, 2.42, 0.07], [0.8, 0.27, 4.19], [5.7, 1.52, 2.11], [4.34, 7.31, 6.58], [5.97, 5.55, 7.93], [8.95, 3.8, 1.03], [3.18, 7.96, 8.63], [5.43, 5.48, 2.54], [1.03, 8.22, 5.23], [8.7, 1.86, 8.14], [7.85, 0.26, 2.97], [2.09, 2.92, 9.33], [5.43, 8.25, 9.62], [5.96, 2.41, 7.99], [6.27, 7.84, 3.14], [3.12, 6.78, 3.6], [3.83, 5.71, 9.17], [6.14, 1.01, 10.26], [5.21, 9.96, 1.36], [8.46, 1.26, 10.93], [10.0, 6.63, 0.65], [1.39, 8.65, 10.36], [1.38, 3.22, 4.67], [2.99, 4.19, 2.65], [7.27, 3.71, 10.0], [9.93, 1.29, 5.45], [10.03, 6.38, 6.78], [1.19, 5.83, 9.27], [7.33, 0.83, 5.81], [7.98, 7.03, 5.2], [1.84, 5.84, 6.55], [9.0, 5.68, 9.06], [5.29, 9.85, 6.78], [7.59, 9.35, 0.55], [3.01, 0.32, 9.26], [3.09, 9.75, 3.79], [2.57, 0.32, 0.97], [0.64, 8.36, 7.81], [9.09, 9.39, 6.49], [7.85, 2.81, 4.06], [5.15, 10.93, 4.17], [8.1, 5.54, 2.92], [9.67, 3.98, 5.03], [10.29, 2.02, 2.63], [3.02, 1.72, 3.24], [3.64, 3.94, 6.74], [5.78, 5.51, 5.12], [0.68, 3.49, 7.08], [7.12, 6.83, 10.9], [0.46, 0.33, 7.54], [0.19, 4.4, 2.55], [9.96, 9.16, 3.84], [2.01, 5.87, 1.03], [2.58, 9.74, 6.84], [7.02, 7.81, 7.77], [2.92, 1.35, 6.02], [1.09, 2.36, 0.66], [4.1, 7.11, 0.86], [0.91, 8.22, 2.01], [5.31, 2.75, 5.05], [7.61, 4.11, 6.7], [7.71, 10.36, 8.66], [9.57, 8.47, 9.61], [10.92, 10.92, 10.01], [10.41, 10.54, 1.72], [10.7, 6.34, 4.13]], "Sn": [[8.43, 5.39, 0.02], [2.28, 4.46, 8.11], [5.6, 3.98, 6.62], [0.93, 1.55, 6.04], [8.54, 2.52, 6.09], [0.33, 6.33, 2.13], [2.59, 7.03, 10.37], [6.89, 0.21, 1.05], [4.0, 0.18, 2.4], [1.53, 10.0, 8.76], [10.34, 1.21, 0.57], [10.53, 6.93, 8.76], [1.17, 9.33, 3.59], [1.45, 2.8, 2.65], [3.86, 10.6, 5.63], [2.3, 7.78, 6.71], [9.21, 3.81, 3.0], [0.35, 4.9, 5.57], [6.44, 1.46, 4.0], [7.2, 9.9, 6.78], [9.88, 7.89, 5.38], [7.55, 8.53, 9.67], [9.75, 0.23, 3.61]], "W": [[4.99, 7.09, 8.27], [2.7, 1.62, 10.52], [6.81, 6.35, 3.92], [3.69, 5.84, 2.27], [7.17, 2.11, 9.28]]}}, "density": {"method": "The volume that VASP's r²SCAN+rVV10 gave after the learned potential's quench.", "known_error": "It was 4% from the measured density (root mean square) in 45 oxide glasses and dense films.", "g_per_cm3": 6.12}, "thermal_conductivity": {"method": "Calculated by the harmonic theory of Allen and Feldman, in r²SCAN+rVV10 without spin, by our plane-wave PAW DFT code. That relaxed the cell's atoms again at its volume, to 0.003 eV/Å, and found its force constants by perturbation theory, at 500 eV and Γ. They were interpolated to 4×4×4 wavevectors, with the long-ranged forces of the Born charges. A mode's diffusivity sums its couplings to the others by the heat flux, and we gave that sum's delta function a Gaussian's standard deviation of 1.1 meV, which is four spacings of the lower half of the modes. The modes have Bose–Einstein statistics, and the structure is frozen at every temperature. Anharmonicity, the long free paths of sound waves, any electrons' heat and a film's interfaces are left out.", "known_error": "It usually reads low, and it failed its check on films. For about 55 bulk oxide glasses at room temperature, it gave a median 0.8 of the measured value, and 0.65 to 1.1 for eight in ten. About a quarter of those were measured as diffusivities, which we multiplied by our own heat capacities. For 19 oxide and nitride films the median was 0.8 too, but that range was 0.5 to 1.6, and it predicted the changes between one laboratory's films no better than assuming none. In–Zn and In–Ga–Zn oxides read 0.45 to 0.75, and no oxide of Hf or Zr could be checked. Other temperatures are nearly unchecked, and the cold values can be much lower still, as Si₃N₄'s was at 100 K.", "at_300_k_w_per_m_k": 0.718, "along_x_y_and_z_at_300_k_w_per_m_k": [0.739, 0.689, 0.727], "by_temperature_w_per_m_k": {"100 K": 0.388, "150 K": 0.519, "200 K": 0.61, "250 K": 0.673, "300 K": 0.718, "400 K": 0.775, "500 K": 0.807, "600 K": 0.826}}, "dielectric_response": {"method": "Perturbation theory in r²SCAN+rVV10 by our DFT code, on a shifted 2×2×2 mesh, with the ions' part from the harmonic modes at Γ. One soft mode can dominate that part in a cell.", "known_error": "These weren't themselves checked against measurements. In 356 oxide cells both constants were a median 2% above those of a method in VASP, whose static constant erred by about 25% against measured oxides. That one was 1.6 to 1.8 times too high for five of nine films with much La or Zr, and only 0.4 to 0.6 of the four highest measured constants, those of Nb₂O₅, SrTa₂O₆, LaLuO₃ and a bismuth borate.", "electronic_dielectric_constant": 3.93, "static_dielectric_constant": 12.7, "mean_born_charges_e": {"Mg": 2.24, "O": -2.0, "Sn": 4.14, "W": 5.09}}, "run_times": ["r²SCAN+rVV10 relaxation, perturbation theory with a field and Allen–Feldman sums in our DFT code (99 atoms): 702 s on 16 vCPUs (AMD EPYC)."]}